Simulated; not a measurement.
{"formula": "Rb2KMg2H7", "space_group": "I4/mmm", "property": "effective masses", "method": {"name": "r²SCAN without spin–orbit coupling or phonons, as the bare bands' conductivity masses, averaged over each edge's carriers at 300 K", "program": "The DFT code and BoltzTraP2 26.3.1", "known_error": "In our tests against HSE06 with spin–orbit coupling, r²SCAN's mean masses were 8% off for the electrons of 12 semiconductors and 13% off for the holes of nine, which were mostly too light."}, "notes": ["A carrier's mass is the harmonic mean over directions.", "The distance to the next band is the least at one k-point, among the states within 0.1 eV of the edge.", "Values are capped at 50 mₑ. A heavier mass is only rough, and the interpolation's noise can make it far too light.", "Coordinates of k are in the reciprocal axes of the conventional cell.", "The remaining notes are on the crystal's structure and ground state.", "The gap in r²SCAN is typically 20 to 30% too narrow, by our tests."], "caution": "Some of these results are doubtful; see the notes after them.", "structure": {"cell": {"a": 4.082, "c": 22.132}, "sites": [["Rb", "4e", 0, 0, 0.1823], ["K", "2a", 0, 0, 0], ["Mg", "4e", 0, 0, 0.4105], ["H", "2b", 0, 0, 0.5], ["H", "4e", 0, 0, 0.3207], ["H", "8g", 0, 0.5, 0.089]], "relaxed_in": "r²SCAN", "starting_structure": "a calculated one from the Alexandria database"}, "values": {"electron_mass_mₑ": 0.83, "electron_masses_by_direction_mₑ": {"in the ab plane": 0.6, "along c": 3.4}, "electron_density_of_states_mass_mₑ": 2.6, "effective_density_of_conduction_states_at_300_K_per_cm3": 1e+20, "conduction_bottom_at": "near k = (0.28, 0.28, 1)", "distance_to_the_next_conduction_band_eV": 0.72, "hole_mass_mₑ": 1.3, "hole_masses_by_direction_mₑ": {"in the ab plane": 0.88, "along c": "over 50"}, "hole_density_of_states_mass_mₑ": 3.1, "effective_density_of_valence_states_at_300_K_per_cm3": 1.4e+20, "valence_top_at": "zone-boundary point k = (0, 0, 1)", "distance_to_the_next_valence_band_eV": 0.18}, "ground_state": {"method": "r²SCAN", "program": "dft", "energy_above_hull_meV_per_atom": 2, "magnetic_order": "none"}, "notes_on_the_results": {"notes": ["Holes, whose edge lies at the zone-boundary point k = (0, 0, 1): 0.88 mₑ in the ab plane and 380 along c, with a harmonic mean of 1.32. Their density-of-states mass, with all bands and valleys, is 3.11 mₑ. At the edge's own wavevector, the next band lies 0.24 eV lower. Among the states within 0.1 eV of the edge, that vertical distance falls to about 0.18 eV.", "HSE06 puts the conduction bottom at zone-boundary point k = (0.5, 0.5, 0.5), so the electrons' masses may differ from these."]}, "run_times": {"this_property": ["r²SCAN single point with band energies, 2 runs (12 atoms, 49 k-points): 5 s (bands at 1 k-point) and 7 s (bands at 40 k-points) on 4 vCPUs.", "r²SCAN single point with band energies, 4 runs (12 atoms, 49 k-points): from 6 s (bands at 218 k-points) to 6 s (bands at 320 k-points) on 16 vCPUs (AMD EPYC), summing to 24 s.", "BoltzTraP2, band interpolation and Boltzmann transport (12 atoms, 5 bands, 472 irreducible k-points): 4 s on 4 vCPUs (AMD EPYC).", "Together these used 7.5 vCPU-minutes."]}}